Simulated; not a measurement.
{"formula": "YRh3B2", "space_group": "P6/mmm", "property": "vacancy", "of": {"defect": "Y vacancy", "charge": 0}, "method": {"name": "r²SCAN supercell, relaxed in a fixed cell", "program": "dft", "known_error": "In 25 pure metals the vacancy's energy was 0.3 eV from the measured one on average and up to 1.1 eV off; no alloy or metallic compound was checked, and of magnetic compounds only two oxides, whose O vacancies were 0.3 and 0.9 eV too high."}, "notes": ["It is in a supercell of 54 atoms that repeats every 9.3 Å.", "In the compound the chemical potential of Y is at most its element's, and wherever it is lower, the vacancy costs less by as much."], "structure": {"cell": {"a": 5.394, "c": 3.114}, "sites": [["Y", "1a", 0, 0, 0], ["Rh", "3g", 0.5, 0, 0.5], ["B", "2c", "1/3", "2/3", 0]], "relaxed_in": "r²SCAN", "starting_structure": "a calculated one from the Materials Project"}, "values": {"formation_energy_with_its_atom_put_in_its_element_eV": 3.78, "the_same_with_no_atom_moved_eV": 4.24, "element_as": "hcp Y (space group P6_3/mmc, ferromagnetic in r²SCAN, unlike the real metal; the moments lower that metal by about 40 meV per Y atom)", "change_of_net_moment_muB": 0.0}, "ground_state": {"method": "r²SCAN", "program": "dft", "energy_above_hull_meV_per_atom": 2, "magnetic_order": "none"}, "notes_on_the_results": {"notes": ["Relaxing moves the nearest atoms: 2 Y by 0.23 Å inwards; 12 Rh by under 0.01 Å; 6 B by 0.01 Å outwards.", "A learned potential (PET-OMat) gave DFT its first guess, and found no other low minimum by pushing the atoms around this vacancy."]}, "run_times": {"this_property": ["The learned potential PET-OMat, relaxations of a supercell with a vacancy (53 atoms, 1 defect position): 29 s on 16 vCPUs (Intel Xeon).", "r²SCAN relaxation in a fixed cell, 2 runs (3×3×3 k-mesh, 4 steps): 9 s (54 atoms) and 10 s (53 atoms) on 16 vCPUs (AMD EPYC).", "r²SCAN single point, 3 runs (53 atoms): from 29 s (3×3×3 k-mesh, spin-polarised) to 37 s (6×6×6 k-mesh) on 16 vCPUs (Intel Xeon), summing to 98 s.", "r²SCAN single point, 3 runs: from 5 s (6 atoms, 243 k-points) to 40 s (53 atoms, 3×3×3 k-mesh) on 4 vCPUs (Intel Xeon), summing to 58 s.", "Together these used 43 vCPU-minutes.", "Its runs, timed or not, include those on the perfect crystal, but not any shared ones behind its element's energy."]}}